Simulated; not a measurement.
{"formula": "Zr6NS", "space_group": "R32", "property": "Bader charges", "method": {"name": "r²SCAN, with Bader's analysis of the density", "program": "our DFT code", "known_error": "In our tests on over 100 crystals, our DFT code's and VASP's mean charges of an element differed by 0.01 e in the median, and by about 0.3 e at most, in perchlorates, where our DFT code's match a calculation with all the electrons."}, "notes": ["Sites are numbered by element in the order of the structure's list, and are given only where an element's atoms differ by 0.05 e or more.", "A Bader charge is not an oxidation state: in a salt it's usually smaller, and in an alloy it also counts how the atoms share the space.", "Our own script averages the atoms' charges, and gives any maximum of the density on a bond between two like atoms of a non-metal or metalloid to those atoms.", "Electrons between the atoms, as in an electride, count as an atom's unless the density has a maximum there."], "caution": "The crystal's structure or ground state is in some doubt; see the notes after the results.", "values": {"mean_charges_e": {"Zr": 0.67, "N": -2.02, "S": -2.01}, "charges_of_unlike_sites_e": {"Zr1": 0.68, "Zr2": 0.71, "Zr3": 0.65}, "mean_basin_volumes_Å3": {"Zr": 21.2, "N": 12.5, "S": 21.0}}, "structure": {"cell": {"a": 5.779, "c": 33.291}, "sites": [["Zr", "9d", 0.3226, 0, 0], ["Zr", "9e", 0.3516, 0, 0.5], ["Zr", "18f", 0.008, 0.6853, 0.089], ["N", "6c", 0, 0, 0.1278], ["S", "6c", 0, 0, 0.2881]], "relaxed_in": "r²SCAN", "starting_structure": "a calculated one, made by putting other elements into a structure from the Materials Project or the Crystallography Open Database and relaxing it with the learned potential PET-OMat"}, "ground_state": {"method": "r²SCAN", "program": "our DFT code", "energy_above_hull_meV_per_atom": 50, "magnetic_order": "none"}, "notes_on_the_results": {"notes": ["The remaining notes are on the crystal's structure and ground state.", "Another structure of this formula, one from Alexandria in space group P-31c, lies 23 meV per atom below the crystal."]}, "run_times": {"this_property": ["Our DFT code, r²SCAN single point with Bader charges (16 atoms, 338 k-points): 22 s on 16 vCPUs (AMD EPYC)."]}}